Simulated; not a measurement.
{"formula": "Ag2CuAsO4", "space_group": "P1", "property": "Seebeck coefficient against doping and temperature", "of": {"carriers": "holes"}, "method": {"name": "Boltzmann equation at a constant relaxation time, on r²SCAN's bands with spin–orbit coupling", "program": "The DFT code and BoltzTraP2 26.3.1", "known_error": "In our tests on 18 doped crystals with gaps under 1 eV in r²SCAN, it missed 76 measured coefficients by 24 μV/K in the median, and nine in ten by under 100."}, "notes": ["BoltzTraP2 interpolated the bands from 651 k-points that symmetry leaves distinct, and misses further points near the edges by about 1 meV.", "The undoped values hang on the gap, and the coefficient above all on the assumption that electrons and holes have the same relaxation time.", "Each mass is that of one parabolic band with as many holes and the same conductivity or Seebeck coefficient. Those are of the holes alone, and count the undoped crystal's own among them.", "The values without an axis are for grains of all orientations side by side. In so low a symmetry the axes are the conductivity's principal ones, which are found anew at each doping and temperature.", "While one sign of carrier conducts, the coefficient depends on how the relaxation time changes with energy, and not on its length. The second set of values has scattering in proportion to the density of states, which in doped crystals missed measurements by more, nearly always falling short, and sometimes had the wrong sign.", "Doping only moves the Fermi level in the static crystal's bands, which is crude at 10²¹ per cm³. Phonon drag and polarons are left out, and whether the crystal can be so doped or so heated isn't calculated.", "The remaining notes are on the crystal's structure and ground state.", "r²SCAN binds monovalent Cu in oxides too weakly against divalent Cu and the metal, by about 0.1 eV for each Cu atom in our test against measurement. So it makes Cu₂O unstable against CuO and Cu, though the real one is stable.", "r²SCAN puts Cu's and Ag's filled d levels too high, so such a compound's gap is typically 0.8 to 1.5 eV too narrow, and can close."], "caution": "Some of these results are doubtful; see the notes after them.", "structure": {"cell": {"a": 4.998, "b": 5.058, "c": 5.294, "alpha": 63.7, "beta": 64.95, "gamma": 85.22}, "sites": [["Ag", "1a", 0, 0, 0], ["Ag", "1a", 0.1661, 0.7502, 0.5344], ["Cu", "1a", 0.3814, 0.6061, 0.9755], ["As", "1a", 0.7407, 0.3126, 0.4837], ["O", "1a", 0.0924, 0.2628, 0.2618], ["O", "1a", 0.5272, 0.9908, 0.6308], ["O", "1a", 0.6147, 0.5976, 0.2576], ["O", "1a", 0.753, 0.3794, 0.7667]], "relaxed_in": "r²SCAN", "starting_structure": "a calculated one from the Alexandria database"}, "values": {"net_doping_per_cm3": [1e+18, 1e+19, 1e+20, 1e+21], "seebeck_coefficient_microvolt_per_K": {"300 K": [396, 485, 295, 122], "600 K": [-209, -132, 295, 182], "900 K": [-182, -174, -54, 195]}, "seebeck_coefficient_with_scattering_by_density_of_states_microvolt_per_K": {"300 K": [-180, 389, 224, 80], "600 K": [-337, -346, -67, 130], "900 K": [-256, -260, -283, 21]}, "seebeck_coefficient_by_axis_microvolt_per_K": {"best conducting": {"300 K": [449, 493, 302, 128], "600 K": [-232, -152, 326, 189], "900 K": [-193, -186, -38, 205]}, "second": {"300 K": [318, 475, 288, 113], "600 K": [-130, -59, 242, 164], "900 K": [-130, -120, -42, 163]}, "third": {"300 K": [345, 462, 275, 111], "600 K": [-274, -216, 246, 188], "900 K": [-234, -229, -140, 202]}}, "conductivity_over_relaxation_time_1e18_per_ohm_m_s": {"300 K": [0.011, 0.082, 0.81, 7.4], "600 K": [0.54, 0.46, 0.75, 6.3], "900 K": [2.5, 2.4, 1.9, 5.4]}, "conductivity_over_relaxation_time_by_axis_1e18_per_ohm_m_s": {"best conducting": {"300 K": [0.019, 0.15, 1.5, 14], "600 K": [0.92, 0.77, 1.4, 12], "900 K": [4.2, 4.0, 3.0, 11]}, "second": {"300 K": [0.01, 0.071, 0.7, 6.1], "600 K": [0.47, 0.43, 0.63, 4.8], "900 K": [2.2, 2.1, 1.7, 3.9]}, "third": {"300 K": [0.0038, 0.027, 0.26, 2.1], "600 K": [0.23, 0.19, 0.24, 1.8], "900 K": [1.3, 1.2, 0.83, 1.7]}}, "undoped_seebeck_coefficient_microvolt_per_K": {"300 K": -328, "600 K": -214, "900 K": -183}, "undoped_seebeck_coefficient_with_scattering_by_density_of_states_microvolt_per_K": {"300 K": -558, "600 K": -335, "900 K": -256}, "undoped_seebeck_coefficient_by_axis_microvolt_per_K": {"best conducting": {"300 K": -391, "600 K": -238, "900 K": -194}, "second": {"300 K": -188, "600 K": -137, "900 K": -131}, "third": {"300 K": -359, "600 K": -278, "900 K": -234}}, "undoped_conductivity_over_relaxation_time_1e18_per_ohm_m_s": {"300 K": 0.01, "600 K": 0.56, "900 K": 2.6}, "undoped_conductivity_over_relaxation_time_by_axis_1e18_per_ohm_m_s": {"best conducting": {"300 K": 0.018, "600 K": 0.95, "900 K": 4.2}, "second": {"300 K": 0.0091, "600 K": 0.48, "900 K": 2.2}, "third": {"300 K": 0.0038, "600 K": 0.24, "900 K": 1.3}}, "undoped_carriers_of_each_sign_per_cm3": {"300 K": 2.7e+17, "600 K": 1.4e+19, "900 K": 6.4e+19}, "fermi_level_below_the_valence_band_top_eV": {"300 K": [-0.14, -0.08, -0.01, 0.07], "600 K": [-0.2, -0.18, -0.1, 0.04], "900 K": [-0.24, -0.23, -0.18, -0.01]}, "conductivity_mass_in_electron_masses": {"300 K": [3.4, 3.4, 3.5, 3.8], "600 K": [4.1, 4.2, 4.2, 4.5], "900 K": [5.1, 5.1, 5.1, 5.4]}, "seebeck_mass_in_electron_masses": {"300 K": [4.5, 4.5, 4.5, 4.6], "600 K": [4.3, 4.3, 4.3, 4.1], "900 K": [3.8, 3.8, 3.8, 3.6]}, "highest_power_factor_over_relaxation_time_1e10_W_per_m_K2_s": {"300 K": 11, "600 K": 21, "900 K": 20}, "doping_at_that_power_factor_per_cm3": {"300 K": 7e+20, "600 K": 1e+21, "900 K": 1e+21}, "seebeck_coefficient_at_that_power_factor_microvolt_per_K": {"300 K": 148, "600 K": 182, "900 K": 195}, "gap_of_these_bands_eV": 0.3}, "ground_state": {"method": "r²SCAN", "program": "dft", "energy_above_hull_meV_per_atom": 71, "magnetic_order": "none"}, "notes_on_the_results": {"notes": ["The undoped crystal's own electrons and holes change the coefficient by 10 μV/K or more up to 10¹⁸ per cm³ at 300 K, up to 10²⁰ at 600 K and up to 10²¹ at 900 K, and the second set's often at heavier doping and lower temperature too. Those values, of which some even have their sign reversed, hang on the gap, and on giving electrons and holes the same relaxation time. r²SCAN usually makes a gap too narrow. HSE06 gives these bands a gap of 1.07 eV.", "The bands have a gap of 0.30 eV, against a gap of 0.32 eV without spin–orbit coupling.", "Within 0.3 eV of their top, the valence bands have maxima at a point near k = (0.54, −0.31, 0.17) (2 valleys, in one spin–orbit branch) and at the zone-boundary point k = (0.5, −0.5, 0) (one valley, in one spin–orbit branch, 0.03 eV lower). Here k is in the reciprocal axes of the conventional cell. Valleys with a barrier of under 15 meV between them count as one. Where the coupling parts the spins, a valley that is named for a point may lie beside it.", "The highest power factor is sought among the dopings of 10¹⁷ to 10²¹ per cm³ that give the coefficient the carriers' own sign, and leave the Fermi level within 0.5 eV of the gap. At 600 and 900 K it is still rising at one of those limits."]}, "run_times": {"this_property": ["r²SCAN+SOC single point with band energies, 3 runs (8 atoms, 180 k-points): from 32 s (bands at 190 k-points) to 42 s (bands at 304 k-points) on 16 vCPUs (AMD EPYC), summing to 1.8 min.", "BoltzTraP2, band interpolation and Boltzmann transport (8 atoms, 12 bands, 651 irreducible k-points): 17 s on 4 vCPUs (AMD EPYC).", "BoltzTraP2, band interpolation and search for valleys (8 atoms, 12 bands, 651 irreducible k-points): 9 s on 4 vCPUs (AMD EPYC).", "Together these used 31 vCPU-minutes."]}}